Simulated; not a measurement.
{"formula": "LaAlO3", "space_group": "Cmcm", "property": "point defect", "of": {"defect": "N on O's site", "site": ["O", "4c", 0, 0.9042, 0.25]}, "method": {"name": "r²SCAN supercell at one k-point, searched from several starting structures in PBEsol, corrected for its size, and set against HSE06's band edges", "program": "VASP 6.6.1, with our DFT code for the band edges and the permittivity, and pydefect 0.10.1 for the correction", "known_error": "Twenty-four acceptors' levels were 0.26 eV from measured ones on average, and mostly too deep; formation energies were 0.5 eV off for Schottky and Frenkel pairs, nearly all in halides, and a like calculation of neutral oxygen vacancies was 0.8 eV off."}, "notes": ["Only the nearest neighbours are listed, so longer bonds may be left out.", "The remaining notes are on the crystal's structure and ground state.", "The gap in r²SCAN is typically 20 to 30% too narrow, by our tests."], "caution": "Some of these results are doubtful; see the notes after them.", "values": {"stable_charges": null, "transition_levels": null, "formation_energy_with_fermi_level_at_valence_band_top_eV": null, "formation_energy_with_fermi_level_in_mid_gap_eV": null}, "structure": {"cell": {"a": 12.304, "b": 7.095, "c": 10.177}, "sites": [["La", "4a", 0, 0, 0], ["La", "8e", 0.3292, 0, 0], ["Al", "4c", 0, 0.406, 0.25], ["Al", "8g", 0.1289, 0.7944, 0.25], ["O", "4c", 0, 0.9042, 0.25], ["O", "8f", 0, 0.3118, 0.0911], ["O", "8g", 0.1191, 0.5458, 0.25], ["O", "16h", 0.1773, 0.1565, 0.5936]], "relaxed_in": "r²SCAN", "starting_structure": "a calculated one from the Alexandria database"}, "ground_state": {"method": "r²SCAN", "program": "our DFT code", "energy_above_hull_meV_per_atom": 50, "magnetic_order": "none"}, "notes_on_the_results": {"notes": ["Charges from +3 to −1 were calculated, in a supercell of 90 atoms whose images lie 10.2 Å apart. There, at one mean-value k-point, away from Γ, VASP relaxed 23 defect structures with PBEsol, and then, with r²SCAN, the best at each charge that the defect held. A relaxation stops, often at its first step in the second functional, once it is predicted to gain under 4 meV more in the first or 8 meV in the second, and that gain is counted. One that runs out of steps may have up to 50 meV left. The size correction (after Kumagai and Oba) uses a static permittivity of 10.8 to 15.0 by axis. Of three sites it is on the one that is lowest at a charge of −1, by 0.01 and 0.25 eV in PBEsol. Its other charges were started only there, and on another site its levels may differ. Of the four sites that O has, only three were calculated.", "The band edges are HSE06's, by our DFT code, 6.1 eV apart. Aligned by the mean electrostatic potential, HSE06's valence-band top lies 0.75 eV below r²SCAN's, and its conduction-band bottom 0.31 eV above r²SCAN's, whose gap is 5.02 eV with the supercell's settings. Unless it is said below, a deep level stays put while those edges move, so its depth changes by that edge's shift.", "The defect's levels aren't settled, since at a charge of +3 a run didn't finish or didn't settle.", "The study goes on without counting those runs of the defect, so none of the numbers below is settled. As the Fermi level rises through the gap, the defect's charge goes from +3 to +2, then +1, then 0, then −1. (+3/+2) lies 0.74 eV above the valence-band top and 5.34 eV below the conduction-band bottom. (+2/+1) lies 1.37 eV above the valence-band top and 4.72 eV below the conduction-band bottom. (+1/0) lies 1.88 eV above the valence-band top and 4.20 eV below the conduction-band bottom. (0/−1) lies 2.27 eV above the valence-band top and 3.81 eV below the conduction-band bottom. A missing state could only deepen the acceptor level.", "At a charge of −1, it has 2 Al at 1.80 Å and 2 La at 2.49 Å, where O had 2 Al at 1.77 Å and 2 La at 2.63 Å. At a charge of 0, with one unpaired electron and 70% of the atoms' spin on one N, it has 2 Al at 1.85 Å and 2 La at 2.64 to 2.67 Å, where O had 2 Al at 1.77 Å and 2 La at 2.63 Å. At a charge of +1, it has 1 O at 1.52 Å, 2 Al at 1.91 Å and 2 La at 2.67 Å, where O had 2 Al at 1.77 Å and 2 La at 2.63 Å, and lies 0.4 Å off the site, and one O atom has moved 1.5 Å towards the defect's site. At a charge of +2, with one unpaired electron and 57% of the atoms' spin on one N, it has 1 O at 1.39 Å and 2 La at 2.76 to 2.80 Å, where O had 2 Al at 1.77 Å and 2 La at 2.63 Å (of which 2 Al are now 1.97 Å away), and lies 0.4 Å off the site, and one O atom has moved 1.6 Å towards the defect's site. At a charge of +3, it has 2 O at 1.43 to 1.52 Å and 1 La at 2.76 Å, where O had 2 Al at 1.77 Å and 2 La at 2.63 Å (of which 1 La is now 2.86 Å away and 2 Al are now 2.03 to 2.08 Å away), and lies 0.6 Å off the site, and 2 O atoms have moved 1.4 to 1.5 Å towards the defect's site.", "Formation energy, not settled: 1.74 eV with the Fermi level in mid-gap (−1.48 eV at the valence-band top and −1.30 eV at the conduction-band bottom), under the conditions of growth that favour the defect most, with chemical potentials, counted from the elements at 0 K, of −1.03 eV for N and −4.16 eV for O, in equilibrium with N₂ gas at 1000 K and 1 bar, solid La₄Al₂O₉ from the Materials Project and solid AlN from the Materials Project. Where the energy is below zero, the defect would form until it had moved the Fermi level.", "At a charge of 0 the defect can capture an electron from the conduction-band bottom, which frees 3.81 eV. Its luminescence isn't settled, since its levels aren't, so these numbers are only for information. The atoms then move, by 2.8 amu^½ Å in mass-weighted distance, and give 1.25 eV to phonons, so the emission peaks at 2.57 eV. Of that relaxation, 0.41 eV is the correction for the cell's size, mostly for the ions' polarisation beyond it. The motion and its forces are only those within the cell. By the forces that set off that motion, the phonons' mean energy is 63 meV, and so the Huang–Rhys factor is 20. That makes the band 0.66 eV wide at half its height in the cold, and 0.72 eV at 300 K. The two states' parabolas cross 1.3 eV up, which is the classical barrier to capture without light. Any error in HSE06's gap passes into these energies.", "At a charge of +3 at least one starting structure didn't settle, or rearranged the whole cell, and is left out. Much of the conduction-band bottom lies on La, whose 4f levels r²SCAN misplaces, so the defect's levels are less sure than usual.", "The remaining notes are on the crystal's structure and ground state.", "The crystal lies 50 meV per atom above another structure of this formula, a measured one (COD 1521190) in space group R-3c."]}, "run_times": {"this_property": ["Our DFT code, r²SCAN single point (30 atoms, 24 k-points): 14 s on 4 vCPUs (AMD EPYC).", "Our DFT code, HSE06 single point with band energies (30 atoms, 18 k-points, bands at 1 k-point): 3.4 min on 16 vCPUs (AMD EPYC).", "Our DFT code, r²SCAN single point with band energies (30 atoms, 48 k-points, bands at 4 k-points): 19 s on 4 vCPUs (AMD EPYC).", "Our DFT code, r²SCAN DFPT Γ-point phonons, permittivity and Born charges with their ground state (30 atoms, 24 k-points, further k-points of its own for the field's response): 66 s on 16 vCPUs (AMD EPYC).", "pydefect, finite-size charge corrections, 25 runs: 2 to 4 s each on 4 vCPUs (AMD EPYC), summing to 58 s.", "Its runs, timed or not, include those on the perfect crystal, and any on an element, but not those behind its hull of competing phases."]}}